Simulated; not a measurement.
{"formula": "V2O3", "space_group": "P-1", "property": "effective masses", "method": {"name": "r²SCAN+U without spin–orbit coupling or phonons, as the bare bands' conductivity masses, averaged over each edge's carriers at 300 K", "program": "The DFT code and BoltzTraP2 26.3.1"}, "notes": ["A carrier's mass is the harmonic mean over directions.", "The distance to the next band is the least at one k-point, among the states within 0.1 eV of the edge.", "The moments are held in their order, which a real crystal may have lost at 300 K. Another order, even of nearly the same energy, can halve or double a heavy mass.", "These masses can depend strongly on the U, and with the same U two codes differed by a quarter in one of our tests. Real carriers in such a crystal may hop as small polarons, which are left out.", "The remaining notes are on the crystal's structure and ground state.", "In our tests on oxides, the gap in r²SCAN with a U missed measured ones by 0.5 eV on average, and was about as often too wide as too narrow.", "r²SCAN+U can choose the wrong magnetic order, or give one to a crystal that really has none.", "With a U, an order of the d orbitals can distort a crystal far more than it really does."], "caution": "Some of these results are doubtful; see the notes after them.", "structure": {"cell": {"a": 5.074, "b": 5.084, "c": 5.579, "alpha": 90.75, "beta": 116.88, "gamma": 119.15}, "sites": [["V", "1a", 0, 0, 0], ["V", "1g", 0, 0.5, 0.5], ["V", "2i", 0.3848, 0.1937, 0.5726], ["O", "2i", 0.1048, 0.8895, 0.7237], ["O", "2i", 0.1737, 0.7894, 0.275], ["O", "2i", 0.4922, 0.6044, 0.7204]], "relaxed_in": "r²SCAN+U (U = 1 eV on V)", "starting_structure": "a calculated one from the Alexandria database"}, "values": {"electron_mass_mₑ": 6.7, "electron_masses_by_direction_mₑ": {"at 14° from [011]": 3.2, "at 23° from [101]": 9.7, "at 12° from [110]": 32}, "electron_density_of_states_mass_mₑ": 8.4, "effective_density_of_conduction_states_at_300_K_per_cm3": 6.2e+20, "distance_to_the_next_conduction_band_of_its_spin_eV": 0.27, "hole_mass_mₑ": 4.2, "hole_masses_by_direction_mₑ": {"at 16° from [01−1]": 3.2, "at 5° from [1−1−1]": 4.1, "at 27° from the normal to the bc plane": 6.0}, "hole_density_of_states_mass_mₑ": 5.6, "effective_density_of_valence_states_at_300_K_per_cm3": 3.3e+20, "distance_to_the_next_valence_band_of_its_spin_eV": 0.0}, "ground_state": {"method": "r²SCAN+U", "program": "dft", "energy_above_hull_meV_per_atom": 62, "magnetic_order": "antiferromagnetic"}, "notes_on_the_results": {"notes": ["The gap of these bands, 0.99 eV, is well under HSE06's, 2.36, but HSE06 can overstate the gaps of such compounds, so either may be the nearer.", "The magnetic cell is twice as large as the crystal's primitive cell. That folds the bands, so the next band can be the same one, brought from another wavevector.", "The remaining notes are on the crystal's structure and ground state.", "The crystal's relaxation began in space group R-3 with 10 atoms in the primitive cell, and didn't keep that symmetry.", "The crystal lies 62 meV per atom above another structure of this formula, a measured one (COD 1532125) in space group C2/c.", "Against the structure on which the magnetic orders were first compared, the lowest one's relaxation strains the crystal by up to 1.1% and shifts atoms by up to 0.05 Å."], "on_the_method": {"known_error": "We have no test on magnets or on bands as narrow as its electrons' and holes', whose masses depend strongly on the functional and the U, and whose real carriers often hop as small polarons."}}, "run_times": {"this_property": ["r²SCAN+U single point with band energies, 6 runs (20 atoms, 400 k-points, spin-polarised): from 30 s (bands at 1 k-point) to 1.7 min (bands at 295 k-points) on 16 vCPUs, summing to 6.2 min.", "BoltzTraP2, band interpolation and Boltzmann transport (20 atoms, 16 bands, 421 irreducible k-points): 17 s on 4 vCPUs (AMD EPYC).", "Together these used 1.7 vCPU-hours."]}}